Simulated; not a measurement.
{"reaction": "CuF → Cu + F", "what": "Loss of F from copper monofluoride as a radical, in the gas", "about": "Each species is calculated as one uncharged molecule in vacuum, in its lowest form found, whatever its form in a real solid, liquid or vapour. Molecules are chosen to fill series, and some have never been made.", "series": ["Loss of F from MF as a radical, in the gas", "Loss of X from CuX as a radical, in the gas"], "method": {"program": "The DFT code, in Gaussian basis sets, with all electrons and scalar relativity (X2C).", "structures": "Shapes, conformers and spins were searched with the learned potential OrbMol-v2. The lowest few of each spin were then relaxed in PBE0-D3(BJ), which also gave the harmonic vibrations. That used x2c-TZVPPall on C and H, and the energies' basis on other atoms.", "energies": "Single points on those structures, each with a search for lower electronic states, in x2c-TZVPPall (quadruple zeta from K on) with added diffuse functions, and with no counterpoise correction. Open shells are unrestricted, and so is a singlet where that lowers it. Each species has the spin that is lowest in ωB97M-V, which is the main method. ωB97M(2) is a double hybrid. Its second-order term can fail badly for a partly filled d shell, above all in the first row.", "CCSD(T)": "On restricted Hartree–Fock orbitals, in x2c-TZVPPall, plus MP2's change on going to x2c-QZVPPall with added diffuse functions. Hf to Hg instead have cc-pwCVTZ-PP and cc-pwCVQZ-PP, with core potentials. The valence is correlated, with any shells just under it, and the rest is frozen. It isn't extrapolated to a complete basis. Where CCSD(T)'s reference wasn't Hartree–Fock's lowest determinant, both runs of MP2 kept that reference, by maximum overlap. ", "thermal_terms": "An ideal gas at 1 bar, of rigid rotors with PBE0-D3(BJ)'s unscaled harmonic vibrations. The entropy of modes under about 100 cm⁻¹ is damped by Grimme's formula. Only one conformer counts, so entropies and free energies of floppy molecules are rough. All the methods share these terms, and the spin–orbit shift.", "charges_and_bond_orders": "Intrinsic charges and spin populations come from the DFT code's own form of intrinsic atomic orbitals, and bond orders are Wiberg–Mayer indices in similar orbitals.", "spin_orbit_coupling": "Only degenerate radicals' first-order lowering is counted, from their PBE0 orbitals, or for a free atom from the DFT code's built-in PBE atom."}, "check_against_measurements": "On 30 measured transition metals' bond enthalpies (nearly all to F, Cl or methyl, and none of them to Zr or Hf), ωB97M-V is off by a mean of 18 kJ/mol (4.8%), and passes the marks that were set beforehand. Its changes between like molecules are 23% off, and 47 of the 49 clear ones have the right sign. The other methods' mean errors are PBE0-D3(BJ) 3.7%, r²SCAN-D4 6.2%, ωB97M(2) 5.3%, CCSD(T) 3.8% on 25. CCSD(T)'s leaves out 1 case with a free Cu atom or opposed spins, withheld by a rule made after this check showed that such values can be far off.", "check_of_the_search": "Of 139 random reactions that were searched again, with 2.5 times the effort and other random starts, 0 of 263 species and 2 of 32 saddles came out over 4 kJ/mol lower. The largest fall in a barrier was 41 kJ/mol (13%). The reaction enthalpies moved by a mean of 0.1 kJ/mol (0.04%). That leaves out 1 whose repeat hadn't ended.", "doubts": ["Some of these results are doubtful; see the notes after them."], "products_less_reactants": {"enthalpy_at_298_K_kJ_per_mol": {"ωB97M-V": 414.4, "PBE0-D3(BJ)": 387.5, "r²SCAN-D4": 413.3, "ωB97M(2)": 409.7, "CCSD(T)": 408.7}, "agreement": "The 5 values agree on its sign. They span 27 kJ/mol, or 7% of ωB97M-V's.", "its_parts_kJ_per_mol": {"ωB97M-V electronic energy": 416.1, "spin–orbit shift": -1.7, "PBE0-D3(BJ) zero-point energy": -3.7, "heating to 298 K": 3.6}, "PBE0-D3(BJ)_entropy_at_298_K_J_per_mol_K": 99, "ωB97M-V_Gibbs_energy_at_1_bar_kJ_per_mol": {"298 K": 385, "500 K": 365, "700 K": 344}, "D3(BJ)_dispersion's_part_of_PBE0's_value_kJ_per_mol": 0.9}, "the_broken_bond_in_PBE0-D3(BJ)": {"ligand": "F", "distances_Å": {"Cu–F": 1.744}, "bond_order": 0.54, "relaxed_force_constant_N_per_m": 330, "ligand's_intrinsic_charge_e": -0.72, "ligand's_Bader_charge_e": -0.69, "electronic_energy_to_part_the_unrelaxed_fragments_kJ_per_mol": 389, "their_relaxation_afterwards_kJ_per_mol": {"the rest": 0, "the ligand": 0}}, "ceilings_on_the_rate": {"method": "A rough ceiling, as no path was searched: the equilibrium constant, times the rate at which the two products would rejoin if every collision of hard spheres 5 Å across did so, and at most kT/h. A barrier to rejoining, a change of spin or the need to line up makes the real rate lower, perhaps by powers of ten. It's the forward rate alone, in the high-pressure limit, so a small molecule at a reactor's pressure can be far slower, and a surface far faster. The rates aren't checked against measurements, and an error of 10 kJ/mol changes one 8-fold at 300 °C. The methods share their entropies, whose error can be tenfold too, and isn't in the spread.", "200 °C": {"log10_of_the_rate_per_s": {"ωB97M-V": -30.5, "PBE0-D3(BJ)": -27.6, "r²SCAN-D4": -30.4, "ωB97M(2)": -30.0, "CCSD(T)": -29.9}, "spread_across_methods_in_powers_of_ten": 3.0, "in_ωB97M-V": {"set_by": "the products' parting", "ΔH_kJ_per_mol": 416, "log10_of_the_prefactor_of_exp(−ΔH/RT)_per_s": 15.4}}, "300 °C": {"log10_of_the_rate_per_s": {"ωB97M-V": -22.6, "PBE0-D3(BJ)": -20.1, "r²SCAN-D4": -22.5, "ωB97M(2)": -22.1, "CCSD(T)": -22.1}, "spread_across_methods_in_powers_of_ten": 2.5, "in_ωB97M-V": {"set_by": "the products' parting", "ΔH_kJ_per_mol": 417, "log10_of_the_prefactor_of_exp(−ΔH/RT)_per_s": 15.4}}, "400 °C": {"log10_of_the_rate_per_s": {"ωB97M-V": -17.0, "PBE0-D3(BJ)": -14.9, "r²SCAN-D4": -16.9, "ωB97M(2)": -16.6, "CCSD(T)": -16.5}, "spread_across_methods_in_powers_of_ten": 2.1, "in_ωB97M-V": {"set_by": "the products' parting", "ΔH_kJ_per_mol": 417, "log10_of_the_prefactor_of_exp(−ΔH/RT)_per_s": 15.4}}}, "species": [{"species": "CuF", "name": "copper monofluoride", "formula": "CuF", "spin": "singlet", "spins_tried": ["singlet", "triplet"], "starts_relaxed": {"by the learned potential": 14, "by DFT, until clearly higher": 2}, "in_PBE0-D3(BJ)": {"bonds_to_the_centre": [{"ligand": "F", "count": 1, "distances_Å": {"Cu–F": 1.744}, "bond_order": 0.54, "relaxed_force_constant_N_per_m": 330, "ligand's_intrinsic_charge_e": -0.72}], "centre's_charge_e": {"intrinsic": 0.72, "Bader": 0.69}, "dipole_moment_D": 4.99, "highest_filled_level_eV": -7.45, "orbital_gap_eV": 4.41, "zero_point_energy_kJ_per_mol": 3.7, "entropy_at_298_K_J_per_mol_K": 226, "strongest_harmonic_infrared_bands_[cm⁻¹,km/mol]": [[619, 56]], "atoms_Å": "Cu 0.000 0.000 0.000; F -0.003 0.625 1.628"}}, {"species": "Cu", "name": "copper atom", "formula": "Cu", "spin": "doublet", "⟨S²⟩_in_ωB97M-V": 0.75, "in_PBE0-D3(BJ)": {"centre's_intrinsic_spin_population": 1.0, "dipole_moment_D": 0.0, "highest_filled_level_eV": -5.53, "orbital_gap_eV": 2.73, "zero_point_energy_kJ_per_mol": 0.0, "entropy_at_298_K_J_per_mol_K": 166, "atoms_Å": "Cu 0.000 0.000 0.000"}}, {"species": "F", "name": "fluorine atom", "formula": "F", "smiles": "[F]", "spin": "doublet", "⟨S²⟩_in_ωB97M-V": 0.752}], "notes_on_the_results": {"doubts": ["CCSD(T) is unsure for CuF, whose T1 diagnostic is 0.040.", "The DFT code warned of Cu in CCSD(T) (reference not lowest), so that method's value is less sure."]}, "run_times": ["search over shapes, conformers and spins, with the learned potential OrbMol-v2 (2 atoms): 11 s on 4 vCPUs (AMD EPYC).", "PBE0-D3(BJ) relaxations and vibrations, in the DFT code, 3 runs (1 to 2 atoms): 4 to 36 s each on 4 vCPUs (AMD EPYC).", "single points in four functionals, with PBE0's charges and bond orders, in the DFT code, 3 runs (1 to 2 atoms): 3 to 72 s each on 4 vCPUs (AMD EPYC).", "CCSD(T) in a triple-zeta basis, and MP2 in a quadruple-zeta one, in the DFT code, 4 runs (1 to 2 atoms): 4 to 10 s each on 4 vCPUs (AMD EPYC).", "PBE0-D3(BJ) single points of the two unrelaxed fragments, in the DFT code (1 atoms): 8 s on 4 vCPUs (AMD EPYC)."]}